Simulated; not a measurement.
{"formula": "MnS2", "space_group": "Pa-3", "property": "relaxed structure and ground state", "method": {"name": "vdW-DF-cx", "program": "VASP 6.6.1", "in_general": "The crystal is relaxed with density functional theory in VASP, a plane-wave PAW code, using vdW-DF-cx, a nonlocal van der Waals functional, with spin. DFT starts from a learned potential's guess (PET-MAD or PET-OMat) where that lies near the starting structure, and from the starting structure too where the guess goes far. A few collinear magnetic orders are tried wherever a moment survives, and the relaxation keeps the starting symmetry unless such an order lowers it. All this is at 0 K, for perfectly ordered crystals, without zero-point energy, spin–orbit coupling or a Hubbard U. VASP gives the energies, forces and stresses, and our own optimiser moves the atoms and the cell, with the stress corrected for the finite cutoff.", "caveats": ["This functional's exchange is a GGA's, which makes a magnetic insulator's gap far too narrow, or closes it. In our test rev-vdW-DF2 gave NiCl₂ 1.0 eV, where HSE06 gave 4.2.", "The ground state's runs didn't search the filling of the open d or f shell, so a state of lower energy, perhaps with a gap, may have been missed."]}, "notes": ["This functional's exchange is a GGA's, which makes a magnetic insulator's gap far too narrow, or closes it. In our test rev-vdW-DF2 gave NiCl₂ 1.0 eV, where HSE06 gave 4.2."], "values": {"volume_Å3_per_atom": 13.63, "density_g_per_cm3": 4.84, "formation_energy_eV_per_atom": -0.608, "band_gap_eV": 0.0, "magnetic_order": "ferromagnetic", "net_spin_moment_μB_per_formula_unit": 1.0, "largest_atomic_spin_moment_μB": 1.04}, "structure": {"cell": {"a": 5.468}, "sites": [["Mn", "4a", 0, 0, 0], ["S", "8c", 0.38, 0.38, 0.38]], "relaxed_in": "vdW-DF-cx", "starting_structure": "a measured one from the Crystallography Open Database", "before_relaxation": {"space_group": "Pa-3", "cell": {"a": 6.097}, "sites": [["Mn", "4a", 0, 0, 0], ["S", "8c", 0.4012, 0.4012, 0.4012]]}}, "measured": ["The calculation began from the structure of COD 9008044 (Zeitschrift fur Kristallographie 89 182 1934)."], "notes_on_the_results": {"notes": ["Relaxed MnS₂: space group Pa-3, 12 atoms in the primitive cell, 13.63 Å³ per atom, 4.84 g/cm³", "Neighbours: Mn has 6 S at 2.28 Å [MnS₆ octahedron, angles 85 to 95°]. S has 1 S at 2.27 Å and 3 Mn at 2.28 Å. The shortest Mn–Mn distance is 3.87 Å.", "Formation energy: −0.608 eV per atom, from antiferromagnetic fcc Mn (space group Fm-3m, not its usual form) and orthorhombic S₈ (space group Fddd).", "Magnetism: ferromagnetic, with a net moment of 1.00 μB per formula unit (μ₀M = 0.286 T). The moments within atomic spheres, whose radii are about 0.4 of each atom's shortest bond and so grow with it, are Mn 1.04, S −0.06 μB.", "This is the lowest state found from 18 collinear starts. On the structure relaxed from parallel spins, rougher runs with fewer k-points give the states these energies in meV per Mn, by the share of Mn–Mn pairs that are opposed: parallel, 0; 2/3 at 3.87 Å and none at 5.47 Å, +10.5; 1/4 at 3.87 Å and half at 5.47 Å, +11.2; 1/3 at 3.87 Å and 1/3 at 5.47 Å, +12.5. With each relaxed and with the full k-points, the best other state lies 7.9 meV per Mn higher. The list leaves out further states, from +13.3 up.", "The Mn ions lie on a symmetry axis with their d level partly filled, and no run started from a Jahn–Teller distortion that alternates from ion to ion. So vdW-DF-cx could have missed a gap that needs such a distortion, or an order of the orbitals or charges.", "Band gap (vdW-DF-cx): none, as the valence and conduction bands overlap, by at least 0.23 eV. The density of states at the Fermi level, averaged over about 0.1 eV, is 0.27 per eV per atom. Its spin polarisation is 95%, in favour of the minority spin. It isn't a half-metal: the majority spin has a gap of 0.39 eV, but the Fermi level lies 0.26 eV above it."]}, "run_times": {"this_calculation": ["The learned potential PET-OMat, first guess at the structure, which DFT may not use (12 atoms): 10 s on 4 vCPUs (Intel Xeon).", "VASP, vdW-DF-cx single point, 12 runs (12 atoms): from 45 s (3×3×3 k-mesh, spin-polarised, light settings) to 5.2 min (432 k-points, spin-polarised) on 16 vCPUs, summing to 27 min.", "VASP, vdW-DF-cx single point, 14 runs (spin-polarised): from 2.4 min (24 atoms, 64 k-points, light settings) to 25 min (48 atoms, 108 k-points) on 32 vCPUs, summing to 94 min.", "The learned potential PET-OMat, finite-difference Hessian to precondition DFT's relaxation, 8 runs: from 9 s (12 atoms) to 14 s (48 atoms) on 4 vCPUs (Intel Xeon), summing to 86 s.", "VASP, vdW-DF-cx relaxation, 3 runs (12 atoms, spin-polarised): from 3.9 min (128 k-points, 3 steps) to 15 min (5×5×5 k-mesh, 11 steps) on 16 vCPUs (AMD EPYC), summing to 26 min.", "VASP, vdW-DF-cx relaxation, 5 runs (spin-polarised): from 9.3 min (24 atoms, 64 k-points, 3 steps) to 40 min (24 atoms, 24 k-points, 18 steps) on 32 vCPUs, summing to 1.8 h.", "VASP, vdW-DF-cx single point with band energies (12 atoms, 432 k-points, bands at 241 k-points, spin-polarised): 8.1 min on 16 vCPUs (AMD EPYC).", "Together these used 124 vCPU-hours."]}}